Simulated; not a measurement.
{"subject": "Diffusion of Na along the coincidence interface of Cu(111) with N-terminated TiN(111)", "series": ["Solutes and the host's own atoms diffusing along the coincidence interface of Cu(111) with N-terminated TiN(111), in which the moving element changes", "Diffusion of Na along interfaces of Cu (fcc), in which the liner or cap changes"], "method": "Plane-wave PAW r²SCAN, at a cutoff of 510 eV, with no spin–orbit coupling, zero-point energy, tunnelling or entropy. The periodic cell has 147 sites and one defect, 8.8 Å from its images. Its size is fixed, as are the atoms at its second interface, 14.0 Å away through the Cu and 8.9 Å on the other side. The perfect crystal's cell has 108 sites, and meshes that are about as dense. A learned potential proposed the defect's forms and the hops between them, some of several atoms at once, from 4.5 Å into the Cu, where heights are negative, to 1.0 Å beyond the interface. The guest wasn't tried on the sites of the TiN or inside that, where it may lie lower. An optimiser of ours then relaxed on r²SCAN's forces the forms that might be lowest, and the forms and saddles of the lowest routes, aiming at 0.03 eV/Å, on 6 k-points and with a Gaussian smearing of 0.25 eV. Those runs had no spin. It passed by those of the host's hops that the potential, corrected by the case's DFT results, put about 0.3 eV or more under their route's top. Hops in which atoms pass from site to site in a ring round the cell were left out. Each relaxed hop was traced from end to end, in steps that move no atom by more than about 1 Å, so a short one may have no points but its ends and its top. No frequencies were calculated. Each energy is a single point on 36 k-points, with a search for lower electronic states, extrapolated from a smearing of 0.15 eV. There the program solves a few k-points and interpolates to the rest, and the search's trials take a coarser mesh. The other methods are such single points on r²SCAN's deciding structures, on 36 k-points, scaled to their own volume of Cu: PBEsol (480 eV, lengths × 0.9964) and RPBE (480 eV, lengths × 1.0269). Lengths, charges and moments are r²SCAN's. A route is a chain of hops that carries Na on without end, at least partly along the named direction, and its migration barrier is its highest point over that defect's lowest form. A guest and its vacancy or extra atom travel together, within about half the cell's width, so routes on which they part are left out. Each activation energy counts from the lowest state in its own cell, so where the interface binds the mover it can have a higher one than the crystal and still carry more. An activation energy adds the cost of forming that defect from the lowest state of Na in the same cell, with the host's atoms taken from or given to the perfect crystal.", "known_errors": "In random cases without a gap, a second search, twice as hard and on another potential, changed the easiest direction's value by 0.03 eV on average (2% of the mean value), and by over 0.1 eV in 4 of 32, and the other direction's by 0.02 eV on average (1% of the mean value), and by over 0.1 eV in 3 of 32. In tests, mostly of metals' grain boundaries, a new search in a cell of about twice the area changed the easiest direction's value by 0.15 eV on average (8% of the mean value), and by over 0.1 eV in 7 of 12, and the other direction's by 0.13 eV on average (6% of the mean value), and by over 0.1 eV in 3 of 11. One ordered boundary or interface at 0 K isn't a real one, which is more disordered and has many routes.", "lab_check": "This sort missed its lab check, of activation energies along wires' interfaces. Differences between liners or caps were off by 0.39 eV, or 128% of their measured size. Real liners and caps are often amorphous, and ours are crystals.", "clean_interface": {"method": "r²SCAN", "surface_cells_of_wire_and_partner": [4, 3], "angle_between_their_shortest_lattice_vectors_deg": 30.0, "wire_strain_percent": 0, "partner_principal_strains_percent": [-2.4, -2.4], "wire_thickness_A": 14.0, "partner_thickness_A": 8.9, "wire_atoms_in_a_full_layer": 12, "wire_atoms_added_at_the_interface": 0, "wires_outer_layers": [{"atoms": 12, "spacing_from_the_partners_first_layer_A": 1.69}], "pairs_across_the_interface": {"Cu-N": {"shortest_A": 1.9, "within_2.44_A": {"pairs_per_nm2": 31.6, "mean_A": 2.13}}, "Cu-Ti": {"shortest_A": 2.81, "within_3.5_A": {"pairs_per_nm2": 27.1, "mean_A": 3.06}}}, "work_of_separation_J_m2": 2.07, "work_of_parting_one_layer_within_the_wire_J_m2": 3.47, "found_by": "learned potentials' searches over translations and the number of the wire's atoms, with the lowest forms relaxed in r²SCAN. The orientation and termination were chosen, and the interface was kept sharp."}, "doubts": ["Some of these results are doubtful; see the notes after them."], "in_the_perfect_crystal": [{"defect": "Na on a site", "searched": {"PET-MAD": {"starts": 5, "forms": 1}, "r²SCAN": {"forms": 1}}, "forms": [{"form": "A", "Na": {"neighbours_A": {"Cu": [2.61, 2.61, 2.61, 2.61, 2.61, 2.61, 2.61, 2.61, 2.61, 2.61, 2.61, 2.61]}, "next_atom_beyond_those_A": 3.55, "Voronoi_volume_A3": 12.5, "from_the_nearest_Cu_site_A": 0.0, "Bader_charge_e": 0.74}, "over_the_lowest_form_eV": {"r²SCAN": 0.0}}], "lowest_form_over_the_lowest_state_of_Na_here_eV": {"r²SCAN": 0.0, "PBEsol": 0.0, "RPBE": 0.0}}, {"defect": "Na in place of Cu, with one Cu vacancy", "searched": {"PET-MAD": {"starts": 20, "forms": 6, "paths": 8}, "r²SCAN": {"forms": 2, "paths": 2}}, "forms": [{"form": "A", "Na": {"neighbours_A": {"Cu": [2.51, 2.52, 2.52, 2.52, 2.63, 2.63, 2.79, 2.8, 2.8, 2.8, 2.95, 3.2, 3.21]}, "next_atom_beyond_those_A": 3.61, "Voronoi_volume_A3": 14.6, "from_the_nearest_Cu_site_A": 0.47, "Bader_charge_e": 0.75}, "emptiest_Cu_site_before_it_was_emptied": {"neighbours_A": {"Cu": [2.53, 2.53, 2.53, 2.53, 2.53, 2.53, 2.53, 2.53, 2.53, 2.53, 2.53, 2.53]}, "next_atom_beyond_those_A": 3.58, "Voronoi_volume_A3": 11.4}, "nearest_atom_to_that_site_now_A": 2.06, "Na_to_that_A": 2.06, "over_the_lowest_form_eV": {"r²SCAN": 0.0}}, {"form": "B", "Na": {"neighbours_A": {"Cu": [2.6, 2.6, 2.6, 2.6, 2.6, 2.61, 2.61, 2.61, 2.62, 2.62, 2.62, 2.62]}, "next_atom_beyond_those_A": 3.54, "Voronoi_volume_A3": 12.6, "from_the_nearest_Cu_site_A": 0.02, "Bader_charge_e": 0.74}, "emptiest_Cu_site_before_it_was_emptied": {"neighbours_A": {"Cu": [2.53, 2.53, 2.53, 2.53, 2.53, 2.53, 2.53, 2.53, 2.53, 2.53, 2.53, 2.53]}, "next_atom_beyond_those_A": 3.58, "Voronoi_volume_A3": 11.4}, "nearest_atom_to_that_site_now_A": 2.43, "Na_to_that_A": 4.36, "over_the_lowest_form_eV": {"r²SCAN": 0.34}}], "lowest_form_over_the_lowest_state_of_Na_here_eV": {"r²SCAN": 0.81, "PBEsol": 0.9, "RPBE": 0.67}, "main_hops": [{"hop": 1, "between_forms": ["A", "A"], "atoms_that_move_A": [["Na", 1.6]], "Na_at_the_top": {"neighbours_A": {"Cu": [2.44, 2.45, 2.45, 2.45, 2.82, 2.82, 2.82, 2.82]}, "next_atom_beyond_those_A": 3.3, "Voronoi_volume_A3": 15.6, "Bader_charge_e": 0.76}, "top_over_its_two_ends_eV": {"r²SCAN": [0.09, 0.09]}, "top_over_the_lowest_form_eV": {"r²SCAN": 0.09}}, {"hop": 2, "between_forms": ["A", "B"], "atoms_that_move_A": [["Cu", 2.41]], "Cu_at_the_top": {"neighbours_A": {"Cu": [2.33, 2.34, 2.34, 2.35]}, "next_atom_beyond_those_A": 2.72, "Voronoi_volume_A3": 14.3, "Bader_charge_e": 0.03}, "top_over_its_two_ends_eV": {"r²SCAN": [0.8, 0.46]}, "top_over_the_lowest_form_eV": {"r²SCAN": 0.8}}], "lowest_route_in_any_direction": {"hops_in_a_repeat": 7, "repeat_A": 2.53, "highest_hop": 2, "migration_barrier_eV": {"r²SCAN": 0.8, "PBEsol": 0.82, "RPBE": 0.69}}}, {"defect": "Na as an interstitial, or on a site beside an interstitial Cu atom", "not_calculated": "The learned potential put this defect's forms, and any routes that it found, over 1 eV above another's."}], "at_the_interface": [{"defect": "Na on a site", "searched": {"PET-MAD": {"starts": 20, "forms": 4}, "r²SCAN": {"forms": 1}}, "forms": [{"form": "A", "Na": {"height_A": -0.68, "neighbours_A": {"N": [2.22, 2.23]}, "next_atom_beyond_those_A": 2.51, "Voronoi_volume_A3": 11.7, "from_the_nearest_Cu_site_A": 0.53, "Bader_charge_e": 0.78}, "over_the_lowest_form_eV": {"r²SCAN": 0.0}}], "lowest_form_over_the_lowest_state_of_Na_here_eV": {"r²SCAN": 0.02, "PBEsol": 0.0, "RPBE": 0.12}}, {"defect": "Na in place of Cu, with one Cu vacancy", "searched": {"PET-MAD": {"starts": 96, "forms": 66, "paths": 85}, "r²SCAN": {"forms": 9, "paths": 8, "further_tops_looked_at": 8}}, "forms": [{"form": "A", "Na": {"height_A": -0.69, "neighbours_A": {"N": [2.21, 2.3, 2.45], "Cu": [2.44, 2.54, 2.61, 2.76, 2.78, 2.8]}, "next_atom_beyond_those_A": 2.82, "Voronoi_volume_A3": 13.3, "from_the_nearest_Cu_site_A": 0.61, "Bader_charge_e": 0.79}, "emptiest_Cu_site_before_it_was_emptied": {"height_A": -0.81, "neighbours_A": {"N": [2.17, 2.18]}, "next_atom_beyond_those_A": 2.51, "Voronoi_volume_A3": 10.9}, "nearest_atom_to_that_site_now_A": 2.2, "Na_to_that_A": 2.2, "over_the_lowest_form_eV": {"r²SCAN": 0.0}}, {"form": "B", "Na": {"height_A": -0.69, "neighbours_A": {"N": [2.21, 2.29, 2.47], "Cu": [2.44, 2.52, 2.65, 2.66, 2.76, 2.78]}, "next_atom_beyond_those_A": 2.9, "Voronoi_volume_A3": 13.2, "from_the_nearest_Cu_site_A": 0.6, "Bader_charge_e": 0.79}, "emptiest_Cu_site_before_it_was_emptied": {"height_A": -0.81, "neighbours_A": {"N": [2.17, 2.18]}, "next_atom_beyond_those_A": 2.51, "Voronoi_volume_A3": 10.9}, "nearest_atom_to_that_site_now_A": 2.2, "Na_to_that_A": 2.21, "over_the_lowest_form_eV": {"r²SCAN": 0.02}}, {"form": "C", "Na": {"height_A": -0.66, "neighbours_A": {"N": [2.24, 2.25, 2.44], "Cu": [2.48, 2.57, 2.59, 2.66, 2.73, 2.77, 2.81]}, "next_atom_beyond_those_A": 2.82, "Voronoi_volume_A3": 12.1, "from_the_nearest_Cu_site_A": 0.62, "Bader_charge_e": 0.79}, "emptiest_Cu_site_before_it_was_emptied": {"height_A": -0.81, "neighbours_A": {"N": [2.17, 2.18]}, "next_atom_beyond_those_A": 2.51, "Voronoi_volume_A3": 10.9}, "nearest_atom_to_that_site_now_A": 2.0, "Na_to_that_A": 4.77, "over_the_lowest_form_eV": {"r²SCAN": 0.04}}, {"form": "D", "Na": {"height_A": -0.77, "neighbours_A": {"N": [2.19, 2.3, 2.7], "Cu": [2.48, 2.51, 2.6, 2.62, 2.71, 2.76, 2.8, 2.82], "Ti": [2.76]}, "next_atom_beyond_those_A": 3.34, "Voronoi_volume_A3": 13.1, "from_the_nearest_Cu_site_A": 0.35, "Bader_charge_e": 0.79}, "emptiest_Cu_site_before_it_was_emptied": {"height_A": -0.81, "neighbours_A": {"N": [2.17, 2.18]}, "next_atom_beyond_those_A": 2.51, "Voronoi_volume_A3": 10.9}, "nearest_atom_to_that_site_now_A": 2.21, "Na_to_that_A": 2.27, "over_the_lowest_form_eV": {"r²SCAN": 0.21}}, {"form": "E", "Na": {"height_A": -0.71, "neighbours_A": {"N": [2.21, 2.22]}, "next_atom_beyond_those_A": 2.54, "Voronoi_volume_A3": 11.9, "from_the_nearest_Cu_site_A": 0.38, "Bader_charge_e": 0.78}, "emptiest_Cu_site_before_it_was_emptied": {"height_A": -0.81, "neighbours_A": {"N": [2.17, 2.18]}, "next_atom_beyond_those_A": 2.51, "Voronoi_volume_A3": 10.9}, "nearest_atom_to_that_site_now_A": 2.12, "Na_to_that_A": 4.1, "over_the_lowest_form_eV": {"r²SCAN": 0.31}}, {"form": "F", "Na": {"height_A": -0.69, "neighbours_A": {"N": [2.23, 2.26, 2.48], "Cu": [2.53, 2.53, 2.6, 2.7, 2.7, 2.73, 2.74, 2.8]}, "next_atom_beyond_those_A": 2.94, "Voronoi_volume_A3": 12.8, "from_the_nearest_Cu_site_A": 0.56, "Bader_charge_e": 0.79}, "emptiest_Cu_site_before_it_was_emptied": {"height_A": -0.96, "neighbours_A": {"N": [1.9], "Cu": [2.44, 2.44, 2.44, 2.51, 2.51, 2.51, 2.56, 2.56, 2.56]}, "next_atom_beyond_those_A": 3.3, "Voronoi_volume_A3": 10.6}, "nearest_atom_to_that_site_now_A": 1.62, "Na_to_that_A": 3.06, "host_atoms_well_off_their_sites": 2, "over_the_lowest_form_eV": {"r²SCAN": 0.49}}], "lowest_form_over_the_lowest_state_of_Na_here_eV": {"r²SCAN": 0.0, "PBEsol": 0.15, "RPBE": 0.0}, "main_hops": [{"hop": 1, "between_forms": ["B", "D"], "atoms_that_move_A": [["Na", 1.91]], "Na_at_the_top": {"height_A": -0.79, "neighbours_A": {"N": [2.13, 2.37], "Cu": [2.33, 2.47, 2.51, 2.74]}, "next_atom_beyond_those_A": 2.82, "Voronoi_volume_A3": 14.2, "Bader_charge_e": 0.8}, "top_over_its_two_ends_eV": {"r²SCAN": [0.4, 0.21]}, "top_over_the_lowest_form_eV": {"r²SCAN": 0.42}}, {"hop": 2, "between_forms": ["C", "one that isn't listed"], "atoms_that_move_A": [["Cu", 2.71]], "Cu_at_the_top": {"height_A": -0.76, "neighbours_A": {"N": [2.0, 2.33], "Cu": [2.27, 2.32, 2.42, 2.66]}, "next_atom_beyond_those_A": 2.72, "Voronoi_volume_A3": 13.0, "Bader_charge_e": 0.4}, "top_over_the_lowest_form_eV": {"r²SCAN": 0.79}}, {"hop": 3, "between_forms": ["F", "E"], "atoms_that_move_A": [["Cu", 2.25]], "Cu_at_the_top": {"height_A": -0.81, "neighbours_A": {"N": [1.97, 2.51], "Cu": [2.32, 2.36, 2.37, 2.66]}, "next_atom_beyond_those_A": 2.71, "Voronoi_volume_A3": 12.8, "Bader_charge_e": 0.33}, "top_over_its_two_ends_eV": {"r²SCAN": [0.36, 0.54]}, "top_over_the_lowest_form_eV": {"r²SCAN": 0.84}}], "lowest_route_along_[-101]": {"hops_in_a_repeat": 15, "repeat_A": {"[-101]": 5.06, "[1-21]": 0.0}, "highest_hop": 3, "migration_barrier_eV": {"r²SCAN": 0.84, "PBEsol": 0.85, "RPBE": 0.74}}, "lowest_route_along_[1-21]": {"hops_in_a_repeat": 15, "repeat_A": {"[-101]": 2.53, "[1-21]": 4.38}, "highest_hop": 3, "migration_barrier_eV": {"r²SCAN": 0.84, "PBEsol": 0.85, "RPBE": 0.74}}}, {"defect": "Na as an interstitial, or on a site beside an interstitial Cu atom", "not_calculated": "The learned potential put this defect's forms, and any routes that it found, over 1 eV above another's."}], "result": {"in the perfect crystal": {"carried_in_r²SCAN_by": "Na in place of Cu, with one Cu vacancy", "activation_energy_eV": {"r²SCAN": 1.61, "PBEsol": 1.72, "RPBE": 1.37}}, "along [-101]": {"carried_in_r²SCAN_by": "Na in place of Cu, with one Cu vacancy", "activation_energy_eV": {"r²SCAN": 0.84, "PBEsol": 1.0, "RPBE": 0.74}}, "along [1-21]": {"carried_in_r²SCAN_by": "Na in place of Cu, with one Cu vacancy", "activation_energy_eV": {"r²SCAN": 0.84, "PBEsol": 1.0, "RPBE": 0.74}}, "segregation_energy_eV_negative_if_bound": {"r²SCAN": -1.27, "PBEsol": -1.09, "RPBE": -1.43}, "easiest_top_over_the_lowest_state_in_the_perfect_crystal_eV": {"r²SCAN": -0.42, "PBEsol": -0.09, "RPBE": -0.69}, "easiest_direction_less_the_perfect_crystal_eV": {"r²SCAN": -0.77, "PBEsol": -0.72, "RPBE": -0.63}, "agreement": "The methods agree on the sign. In r²SCAN, PBEsol and RPBE the activation energy is lower along the interface. They span 0.14 eV, or 18% of the largest.", "with_the_segregation_energy_counted": {"about": "That difference plus the segregation energy is the change in the activation energy of the flux of Na, while it's dilute and in equilibrium with the perfect crystal. A strongly bound one soon fills its sites, and then gains less.", "easiest_direction_less_the_perfect_crystal_eV": {"r²SCAN": -2.03, "PBEsol": -1.81, "RPBE": -2.06}, "agreement": "The methods agree on the sign. In r²SCAN, PBEsol and RPBE that flux has a lower activation energy along the interface. They span 0.25 eV, or 12% of the largest."}, "log10_rates": {"about": "The common logarithm of (kT/h) exp(−E/kT), per second, with that activation energy as E. The prefactor is assumed, and entropies and correlation are left out, so it may be off by a few powers of ten.", "at_100_C": {"easiest direction": {"r²SCAN": 1.5, "PBEsol": -0.6, "RPBE": 2.9, "spread": 3.5}, "perfect crystal": {"r²SCAN": -8.9, "PBEsol": -10.3, "RPBE": -5.6, "spread": 4.7}}, "at_400_C": {"easiest direction": {"r²SCAN": 6.9, "PBEsol": 5.7, "RPBE": 7.6, "spread": 1.9}, "perfect crystal": {"r²SCAN": 1.1, "PBEsol": 0.3, "RPBE": 2.9, "spread": 2.6}}}}, "structures": {"of": "Na in place of Cu, with one Cu vacancy, at the interface, relaxed in r²SCAN", "cell_A": [[7.5849, 4.3791, 0.0], [-7.5849, 4.3791, 0.0], [0.0, 0.0, 22.9093]], "interface_at_z_A": 11.45, "symbols": "Ti Ti Ti N N N Ti Ti Ti N N N Ti Ti Ti N N N Cu Cu Cu Cu Cu Cu Cu Cu Cu Cu Cu Cu N N N Ti Ti Ti N N N Ti Ti Ti N N N N N N Ti Ti Ti N N N Ti Ti Ti N N N N N N Ti Ti Ti N N N Ti Ti Ti N N N Cu Cu Cu Cu Cu Cu Cu Cu Cu Cu Cu Cu Cu Cu Cu Cu Cu Cu Cu Cu Cu Cu Cu Cu Cu Cu Cu Cu Cu Cu Cu Cu Cu Cu Cu Cu Cu Cu Cu Cu Cu Cu Cu Cu Cu Cu Cu Cu Cu Cu Cu Cu Cu Cu Cu Cu Cu Cu Cu Cu Cu Cu Cu Cu Cu Cu Cu Cu Cu Cu Na", "lowest_form_A": [[1.69, 2.92, 18.44], [1.68, 0.01, 18.44], [4.21, 1.46, 18.44], [-0.0, 2.92, 19.38], [5.05, 0.01, 19.52], [2.52, 1.47, 19.52], [-0.84, 7.3, 18.44], [-0.85, 4.39, 18.44], [1.68, 5.84, 18.44], [-2.53, 7.3, 19.38], [2.52, 4.38, 19.52], [-0.0, 5.84, 19.52], [4.22, 7.3, 18.44], [4.21, 4.39, 18.44], [6.73, 5.84, 18.44], [2.52, 7.3, 19.38], [7.58, 4.38, 19.52], [5.05, 5.84, 19.52], [-0.0, 2.92, 21.28], [1.27, 0.71, 21.13], [3.8, 0.76, 21.13], [2.5, 2.93, 21.13], [-2.53, 7.3, 21.28], [-1.26, 5.09, 21.13], [1.27, 5.14, 21.13], [-0.03, 7.31, 21.13], [2.52, 7.3, 21.28], [3.8, 5.09, 21.13], [6.33, 5.14, 21.13], [5.03, 7.31, 21.13], [0.06, 2.95, 12.32], [5.07, 0.02, 12.29], [2.58, 1.45, 12.32], [3.4, 0.02, 13.38], [0.89, 1.48, 13.32], [3.41, 2.94, 13.36], [1.7, 0.02, 14.67], [4.24, 1.48, 14.68], [1.7, 2.94, 14.66], [2.54, 1.48, 15.9], [0.02, 2.94, 15.88], [5.07, 0.02, 15.89], [0.85, 1.47, 17.12], [3.38, 2.93, 17.12], [3.38, 0.01, 17.12], [-2.51, 7.33, 12.38], [2.59, 4.42, 12.34], [0.02, 5.86, 12.3], [0.88, 4.42, 13.3], [-1.66, 5.85, 13.31], [0.86, 7.32, 13.29], [-0.82, 4.4, 14.65], [1.7, 5.86, 14.66], [-0.82, 7.32, 14.67], [0.01, 5.86, 15.88], [-2.52, 7.31, 15.9], [2.54, 4.39, 15.9], [-1.67, 5.85, 17.12], [0.85, 7.31, 17.12], [0.85, 4.39, 17.11], [2.56, 7.33, 12.38], [7.59, 4.42, 12.29], [5.09, 5.85, 12.29], [5.93, 4.4, 13.37], [3.4, 5.86, 13.34], [5.95, 7.32, 13.3], [4.23, 4.4, 14.68], [6.77, 5.86, 14.66], [4.25, 7.31, 14.67], [5.07, 5.86, 15.9], [2.54, 7.32, 15.9], [7.6, 4.4, 15.89], [3.38, 5.85, 17.12], [5.91, 7.31, 17.12], [5.91, 4.39, 17.12], [1.21, 2.15, 0.31], [2.47, -0.02, 0.32], [5.0, -0.03, 0.26], [3.72, 2.16, 0.3], [2.41, 1.4, 2.37], [1.15, 3.59, 2.36], [-1.39, 3.59, 2.35], [-0.12, 1.39, 2.35], [1.1, 0.63, 4.41], [-0.17, 2.82, 4.4], [2.36, 2.83, 4.42], [3.62, 0.64, 4.42], [2.31, -0.13, 6.47], [1.05, 2.05, 6.44], [3.57, 2.08, 6.48], [4.82, -0.11, 6.47], [0.95, 3.5, 8.41], [2.23, 1.31, 8.54], [-0.27, 1.3, 8.52], [-1.56, 3.51, 8.49], [3.39, 0.66, 10.64], [0.85, 0.45, 10.56], [-0.46, 2.74, 10.46], [-1.32, 6.53, 0.31], [-0.06, 4.36, 0.31], [2.47, 4.35, 0.27], [1.19, 6.54, 0.3], [-0.12, 5.78, 2.37], [-1.37, 7.97, 2.36], [-3.91, 7.97, 2.36], [-2.65, 5.78, 2.35], [-1.44, 5.02, 4.4], [-2.7, 7.21, 4.42], [-0.16, 7.2, 4.42], [1.1, 5.01, 4.42], [-0.24, 4.27, 6.42], [-1.49, 6.45, 6.48], [1.05, 6.43, 6.48], [2.32, 4.26, 6.47], [-1.48, 7.87, 8.58], [-0.27, 5.64, 8.55], [-2.83, 5.7, 8.54], [-4.05, 7.9, 8.53], [-0.18, 6.88, 10.62], [-1.65, 4.92, 10.57], [-2.76, 7.16, 10.51], [3.74, 6.53, 0.32], [5.0, 4.36, 0.32], [7.52, 4.35, 0.26], [6.25, 6.54, 0.3], [4.94, 5.78, 2.38], [3.68, 7.97, 2.36], [1.15, 7.96, 2.36], [2.42, 5.77, 2.36], [3.63, 5.02, 4.44], [2.37, 7.2, 4.42], [4.89, 7.21, 4.42], [6.16, 5.01, 4.42], [4.86, 4.27, 6.5], [3.59, 6.45, 6.51], [6.1, 6.44, 6.47], [7.38, 4.25, 6.47], [3.53, 7.9, 8.58], [4.79, 5.69, 8.61], [2.25, 5.65, 8.56], [1.01, 7.84, 8.53], [4.72, 7.16, 10.69], [6.01, 4.92, 10.65], [3.51, 5.0, 10.64], [2.26, 7.13, 10.52], [1.95, 3.01, 10.76]], "top_of_the_easiest_route_A": [[1.69, 2.92, 18.44], [1.68, 0.01, 18.44], [4.21, 1.46, 18.44], [-0.0, 2.92, 19.38], [5.05, 0.01, 19.52], [2.52, 1.47, 19.52], [-0.84, 7.3, 18.44], [-0.85, 4.39, 18.44], [1.68, 5.84, 18.44], [-2.53, 7.3, 19.38], [2.52, 4.38, 19.52], [-0.0, 5.84, 19.52], [4.22, 7.3, 18.44], [4.21, 4.39, 18.44], [6.73, 5.84, 18.44], [2.52, 7.3, 19.38], [7.58, 4.38, 19.52], [5.05, 5.84, 19.52], [-0.0, 2.92, 21.28], [1.27, 0.71, 21.13], [3.8, 0.76, 21.13], [2.5, 2.93, 21.13], [-2.53, 7.3, 21.28], [-1.26, 5.09, 21.13], [1.27, 5.14, 21.13], [-0.03, 7.31, 21.13], [2.52, 7.3, 21.28], [3.8, 5.09, 21.13], [6.33, 5.14, 21.13], [5.03, 7.31, 21.13], [0.06, 2.93, 12.32], [5.07, 0.03, 12.3], [2.6, 1.43, 12.36], [3.41, 0.01, 13.4], [0.9, 1.46, 13.31], [3.42, 2.93, 13.36], [1.7, 0.01, 14.68], [4.25, 1.48, 14.67], [1.71, 2.93, 14.66], [2.55, 1.48, 15.9], [0.02, 2.93, 15.89], [5.08, 0.01, 15.89], [0.85, 1.47, 17.12], [3.38, 2.93, 17.12], [3.38, 0.01, 17.12], [-2.49, 7.34, 12.32], [2.57, 4.41, 12.33], [0.04, 5.84, 12.28], [0.88, 4.39, 13.35], [-1.66, 5.87, 13.29], [0.88, 7.32, 13.32], [-0.82, 4.39, 14.65], [1.7, 5.85, 14.67], [-0.82, 7.31, 14.66], [0.02, 5.85, 15.89], [-2.5, 7.31, 15.9], [2.55, 4.39, 15.9], [-1.67, 5.85, 17.12], [0.85, 7.31, 17.12], [0.85, 4.39, 17.12], [2.56, 7.32, 12.37], [7.62, 4.4, 12.33], [5.08, 5.85, 12.31], [5.93, 4.42, 13.33], [3.4, 5.86, 13.35], [5.94, 7.31, 13.29], [4.24, 4.4, 14.67], [6.77, 5.86, 14.66], [4.25, 7.31, 14.68], [5.08, 5.86, 15.89], [2.54, 7.3, 15.9], [7.61, 4.39, 15.89], [3.38, 5.85, 17.12], [5.91, 7.31, 17.12], [5.91, 4.39, 17.12], [1.2, 2.16, 0.31], [2.46, -0.01, 0.31], [4.98, -0.02, 0.27], [3.71, 2.17, 0.3], [2.39, 1.42, 2.37], [1.13, 3.61, 2.36], [-1.41, 3.61, 2.35], [-0.14, 1.41, 2.35], [1.07, 0.66, 4.41], [-0.2, 2.85, 4.4], [2.33, 2.86, 4.42], [3.59, 0.67, 4.43], [2.27, -0.11, 6.47], [1.01, 2.1, 6.45], [3.52, 2.11, 6.5], [4.78, -0.07, 6.49], [0.92, 3.55, 8.48], [2.17, 1.3, 8.54], [-0.33, 1.36, 8.47], [-1.62, 3.52, 8.52], [3.32, 0.53, 10.68], [0.53, 0.47, 10.52], [-0.45, 2.76, 10.48], [-1.33, 6.54, 0.31], [-0.07, 4.37, 0.31], [2.46, 4.36, 0.26], [1.18, 6.55, 0.3], [-0.14, 5.79, 2.37], [-1.4, 7.99, 2.36], [-3.94, 7.99, 2.36], [-2.67, 5.8, 2.36], [-1.47, 5.05, 4.4], [-2.74, 7.24, 4.42], [-0.2, 7.23, 4.4], [1.06, 5.04, 4.41], [-0.28, 4.29, 6.44], [-1.54, 6.48, 6.46], [0.99, 6.47, 6.45], [2.27, 4.29, 6.47], [-1.54, 7.91, 8.5], [-0.4, 5.71, 8.52], [-2.92, 5.78, 8.58], [-4.07, 7.96, 8.54], [-0.47, 7.02, 10.66], [0.71, 4.99, 10.54], [-1.82, 4.9, 10.54], [3.73, 6.54, 0.32], [4.99, 4.37, 0.31], [7.51, 4.36, 0.26], [6.24, 6.55, 0.3], [4.92, 5.8, 2.38], [3.66, 7.99, 2.37], [1.12, 7.99, 2.35], [2.39, 5.79, 2.35], [3.59, 5.05, 4.43], [2.33, 7.23, 4.41], [4.85, 7.24, 4.43], [6.12, 5.05, 4.41], [4.8, 4.31, 6.48], [3.54, 6.49, 6.52], [6.04, 6.48, 6.47], [7.33, 4.29, 6.44], [3.5, 7.91, 8.61], [4.75, 5.68, 8.65], [2.16, 5.73, 8.5], [0.92, 7.9, 8.5], [4.7, 6.99, 10.71], [5.16, 3.98, 10.65], [3.14, 5.12, 10.58], [2.06, 7.24, 10.52], [2.15, 2.8, 10.74]]}, "notes_on_the_results": {"doubts": ["For Na on a site, at the interface: in its lowest form the two sides have sheared by 0.4 Å, which one defect couldn't do to a wide interface, so its energy depends on the cell's coverage.", "For Na in place of Cu, with one Cu vacancy, at the interface: at its highest point in either direction the two sides have sheared by 0.4 Å, which one defect couldn't do to a wide interface, so that barrier may depend on the cell's width."]}, "run_times": ["search for forms and paths on the learned potential PET-MAD, 14 runs (107 to 147 atoms): 2 to 2,418 s each on 8 vCPUs (AMD EPYC, Intel Xeon).", "search for forms and paths on the learned potential PET-MAD, 2 runs (146 to 148 atoms): 1,898 to 2,586 s each on 16 vCPUs (AMD EPYC).", "force constants on the learned potential PET-MAD, from which DFT's optimiser starts, 8 runs (146 to 147 atoms): 45 to 190 s each on 8 vCPUs (AMD EPYC, Intel Xeon).", "r²SCAN relaxations of forms, paths and saddles in the DFT code, 10 runs (146 to 147 atoms): 16 to 91 s each on one H100.", "r²SCAN single point, with a search for lower electronic states, in the DFT code, 17 runs (107 to 147 atoms): 37 to 59 s each on one H100.", "PBEsol stresses of the perfect crystal, for its lattice, in the DFT code (1 atoms): 4 s on 16 vCPUs (AMD EPYC).", "PBEsol single point, with a search for lower electronic states, in the DFT code, 10 runs (107 to 147 atoms): 24 to 32 s each on one H100.", "RPBE stresses of the perfect crystal, for its lattice, in the DFT code (1 atoms): 5 s on 16 vCPUs (AMD EPYC).", "RPBE single point, with a search for lower electronic states, in the DFT code, 10 runs (107 to 147 atoms): 26 to 43 s each on one H100.", "r²SCAN relaxations of forms, paths and saddles in the DFT code, 5 runs (107 to 108 atoms): 197 to 404 s each on 8 vCPUs (AMD EPYC 9755)."]}